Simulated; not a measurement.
{"formula": "CaLa12In3", "space_group": "P4/mmm", "property": "magnetic moments under pressure", "method": {"name": "r²SCAN, from cells of slightly less and more volume with the shape and atoms relaxed, at 0 K", "program": "dft", "known_error": "In our tests of r²SCAN on three strongly magnetic metals, the net moment's fall with pressure was within 12% of the measured one in two of them, but three times too small in YFe₂, and in 29 crystals whose d ln m/d ln V was 1 or more, another meta-GGA found no magnetic order in half, and typically differed by a factor of two in the rest."}, "caution": "Some of these results are doubtful; see the notes after them.", "values": {"log_moment_slope_with_log_volume": null, "hydrostatic_bulk_modulus_GPa": 29.1}, "structure": {"cell": {"a": 5.122, "c": 20.87}, "sites": [["Ca", "1a", 0, 0, 0], ["La", "1c", 0.5, 0.5, 0], ["La", "1d", 0.5, 0.5, 0.5], ["La", "2h", 0.5, 0.5, 0.2557], ["La", "4i", 0, 0.5, 0.1381], ["La", "4i", 0, 0.5, 0.3791], ["In", "1b", 0, 0, 0.5], ["In", "2g", 0, 0, 0.2583]], "relaxed_in": "r²SCAN", "starting_structure": "a calculated one from the Alexandria database"}, "ground_state": {"method": "r²SCAN", "program": "dft", "energy_above_hull_meV_per_atom": 45, "magnetic_order": "ferrimagnetic", "kind_of_order_is_decided_in_this_method": false}, "notes_on_the_results": {"notes": ["With 2% less and more volume (steps of 0.02 in ln V), and the shape and atoms relaxed, in the same magnetic order, the pressure changes by +0.57 and −0.59 GPa, which is a bulk modulus of 29.1 GPa. Each 1% of volume changes a by 0.41% and c by 0.18%.", "The integral of the spin density's size, which is 0.22 μB per atom, changes by −34.34% when squeezed and by +21.60% when stretched, but some spins turn over, so no slope is given.", "The remaining notes are on the crystal's structure and ground state.", "The magnetic order is undecided, since the lowest states are too close to rank with confidence. DFT often gives a metal weak moments that the real one lacks, so this one's may not be real."]}, "run_times": {"this_property": ["r²SCAN relaxation in a fixed cell, 9 runs (16 atoms, 196 k-points, spin-polarised): from 47 s (1 step) to 7.0 min (4 steps) on 16 vCPUs, summing to 31 min."]}}